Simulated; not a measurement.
{"formula": "YbTe", "space_group": "Fm-3m", "property": "the band gap in the modified Becke–Johnson potential, a semilocal stand-in for a hybrid", "method": {"name": "the mBJ potential, starting from the crystal as relaxed in r²SCAN+rVV10", "program": "VASP 6.6.1", "run_in": "mBJ", "in_general": "Tran and Blaha's potential (2009) is made for gaps. It is self-consistent on the ground state's structure and magnetic order, without spin–orbit coupling. In our tests against measured gaps, it erred by 0.2 eV without bias for 29 common s–p semiconductors, where r²SCAN was 0.55 too low. mBJ averaged 0.7 too low for wide-gap insulators, 0.4 for empty d shells and 1.3 for copper(I). Open d shells can be far off. VASP gives the potential and its levels, and our own scripts find the band edges.", "caveats": ["In an insulator, potentials of this kind put the f levels of Yb too near the Fermi level. So a real gap that involves them usually comes out too small, and is often missing where the shell holds electrons.", "The authors of mBJ fitted its two parameters to the measured band gaps of 23 solids, and this crystal may have been among them."]}, "notes": ["In an insulator, potentials of this kind put the f levels of Yb too near the Fermi level. So a real gap that involves them usually comes out too small, and is often missing where the shell holds electrons."], "structure": {"cell": {"a": 6.226}, "sites": [["Yb", "4a", 0, 0, 0], ["Te", "4b", 0.5, 0.5, 0.5]], "relaxed_in": "r²SCAN+rVV10", "starting_structure": "a measured one from the Crystallography Open Database"}, "values": {"band_gap_in_mBJ_in_eV": 0, "excess_of_the_least_direct_gap_over_the_band_gap_in_mBJ_in_eV": null}, "notes_on_the_results": {"notes": ["Band gap in mBJ, by VASP, on the structure that r²SCAN+rVV10 gave: none, as the valence and conduction bands overlap, by at least 0.13 eV. The valence bands' top is at Γ, and the conduction bands' bottom at X. The bands cross or nearly do, for instance at X.", "The potential's strength c, which follows from the cell's mean of |∇ρ|/ρ, is 1.22. Becke and Johnson's own potential has c = 1.", "Band gap in r²SCAN+rVV10 itself, by our DFT code in the ground state: none, as the valence and conduction bands overlap, by at least 0.17 eV."]}, "run_times": {"this_calculation": ["VASP, mBJ ground state and band-edge search (2 atoms, 7×7×7 k-mesh): 90 s on 16 vCPUs (AMD EPYC)."]}}